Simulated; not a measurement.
{"formula": "Si", "crystal": "Si", "space_group": "Fd-3m", "property": "how much a point defect lowers the lattice thermal conductivity", "of": {"defect": "Cu between the atoms", "charge": 0, "unpaired_electrons": 1, "masses_amu": {"Cu": 63.5}, "1e20_per_cm3_as_percent_of_the_atoms": 0.2}, "series": ["Defects between the atoms in Si, at a charge of 0, as scatterers of heat", "Cu between the atoms in Si, at each charge, as a scatterer of heat", "Cu between the atoms in different crystals, at a charge of 0, as a scatterer of heat"], "method": {"programs": "VASP 6.6.1 for the forces, phono3py 4.13 for three-phonon scattering and the Boltzmann equation, FourPhonon 1.3 for four-phonon scattering, and our own scripts for the sum over the three lowest branches, isotope scattering (by Tamura's formula), relaxations, force constants and T-matrix", "steps": ["The defect's spin and starting structure were taken from a separate search of ours in VASP, among several structures.", "It was relaxed in r²SCAN in supercells of 64 and 216 sites, and from r²SCAN's structure in HSE06 and in PBEsol in 64, each at that method's own lattice constants, with its spin held. Since one k-point can distort a defect in the small supercell, r²SCAN relaxed it there with 4 symmetric ones, and the force that one alone then leaves was taken out of the other two methods' relaxations. Its distances and stretching constants are given for the large supercell in r²SCAN, and for the small one in the other two. ", "In each of those, force constants were calculated for the guest and its first neighbours, and for any far-moved or spin-bearing atoms and their neighbours, by moves of ±0.02 Å, with symmetry used for equivalent atoms. HSE06 and PBEsol take the change from the small supercell to the large one from r²SCAN. Further out, to about 11 Å, the change in the force constants comes from the defect's strain and the pure crystal's third-order constants.", "Each phonon's rate of scattering is the T-matrix's, which holds to all orders for one defect in an endless crystal (after Mingo and others, 2010). It's averaged over the defect's orientations, multiplied by the concentration, and added to the phonon's other rates. A rate that is given for a frequency is a weighted mean over the phonons within about 12% of it, each scaled to it as the fourth power (or within about 20% and as the square, for the pure crystal's). So near a sharp resonance it can be far from the rate at that very frequency. Mass and bonds interfere, so their separate parts don't add up to the whole. A resonance here is a frequency at which one scattering channel's phase shift rises through an odd multiple of π/2, where that channel scatters as strongly as it can. It may be sharp or very broad, and is counted only if the shift goes on by at least 0.1π before it falls back. The shifts are found with the crystal's spectrum smoothed over about 0.2% of its highest frequency, so a resonance that needs a sharper feature of that spectrum, such as a flat band's edge, isn't counted. In 200 tests on coarser grids of frequencies and wavevectors, 96% gave the same result within 3%. In the others the lowest resonance moved by up to 60%, or was found on only one grid.", "The pure crystal was relaxed in each method, at 0 K and with no thermal expansion. HSE06's was relaxed in r²SCAN with the hybrid's change in the forces and stress added, as found in a supercell of 64 atoms.", "Its harmonic force constants come from moving each atom by ±0.02 Å, in r²SCAN in a supercell of 216 atoms. HSE06's and PBEsol's are those, plus the method's own difference from r²SCAN in 64 atoms. Each supercell has one k-point, away from Γ, and a cutoff of 420 eV.", "Its third- and fourth-order constants were fitted to the forces in small, randomly shaken supercells, in r²SCAN and in PBEsol. HSE06 has no fit of its own. It takes r²SCAN's, with the third order multiplied by 1.02, the ratio of the two methods' cubic forces in one shaken supercell.", "The conductivity is the lattice's alone, with three-phonon, four-phonon and natural isotope scattering, and is a mean over directions unless one is named. Relaxation times were summed over a mesh of 29,791 wavevectors, except in the three lowest branches, which our own script summed over 6,000 distinct ones that crowd towards Γ. There the three- and four-phonon rates are interpolated, with the three-phonon ones near Γ calculated on meshes two and four times as fine. For longer waves than were calculated, both are taken to fall as the square of the frequency. What the full solution of the Boltzmann equation adds to the relaxation times' result was taken from a mesh of 9,261 wavevectors, and the tunnelling between branches was added."], "known_error": "This method missed our pass mark against measurements at 300 K. For 11 impurities that give few free carriers, r²SCAN's added thermal resistivity is typically off by a factor of 1.6, either way, where the mark was 1.5. The worst three are off by 2.5 to 3, and the conductivity itself typically by 22%. Of 21 pairs of their samples that differ clearly, 15 are in the right order. A twelfth impurity gave no result. No interstitial is in that check. The change in the force constants is cut off beyond the nearest atoms, in every method alike. Against r²SCAN's own forces for a frozen sound wave, on ten dopants, that put the bonds' part of the scattering off by about 10% in the middle of the acoustic band, and by a typical factor of 1.5 (2.7 at worst) at the lowest frequencies tested, either way. Against published calculations of 12 defects, r²SCAN's added resistivity is within 40% for nine. For three shallow dopants it's about two to four times smaller than theirs, which we haven't explained."}, "results": {"r²SCAN": {"mean_conductivity_at_300_K_W_per_m_K": {"pure": 159, "1e17 per cm³": 158, "1e18 per cm³": 152, "1e19 per cm³": 131, "1e20 per cm³": 75.7, "1e21 per cm³": 25.3}, "defects_per_cm3_that_lower_it_by": {"a tenth": 3.7e+18, "half": 8.8e+19}, "with_1e20_defects_per_cm3": {"fall_at_300_K_percent": 52, "added_thermal_resistivity_at_300_K_m_K_per_kW": 6.9, "conductivity_at_300_K_with_part_of_the_scattering_W_per_m_K": {"the change of the bonds alone, as if the guest had no mass": 110}, "other_conductivities_W_per_m_K": {"at 200 K": {"pure": 285, "with_defects": 105}, "at 400 K": {"pure": 110, "with_defects": 60.6}, "at 600 K": {"pure": 67.1, "with_defects": 43.2}, "with boundaries that limit free paths to 20 nm, at 300 K": {"pure": 17.9, "with_defects": 14.7}, "with boundaries that limit free paths to 100 nm, at 300 K": {"pure": 46.2, "with_defects": 30.3}, "with boundaries that limit free paths to 1000 nm, at 300 K": {"pure": 95.0, "with_defects": 47.0}}, "below_which_half_of_the_heat_is_carried_by_relaxation_times_at_300_K": {"frequency_THz": {"pure": 3.1}, "free_path_nm": {"pure": 370}}, "mean_scattering_rates_of_phonons_at_300_K_per_ns": {"1 THz": {"by_the_defects": 0.38, "by_their_bonds_alone": 0.049, "in_the_pure_crystal": 0.95}, "1.5 THz": {"by_the_defects": 8.7, "by_their_bonds_alone": 0.29, "in_the_pure_crystal": 2.5}, "2 THz": {"by_the_defects": 580, "by_their_bonds_alone": 1.2, "in_the_pure_crystal": 5.5}, "3 THz": {"by_the_defects": 23, "by_their_bonds_alone": 42, "in_the_pure_crystal": 14}, "4 THz": {"by_the_defects": 54, "by_their_bonds_alone": 81, "in_the_pure_crystal": 41}, "6 THz": {"by_the_defects": 69, "by_their_bonds_alone": 21, "in_the_pure_crystal": 53}}}, "lowest_resonance": {"frequency_THz": 1.9}, "the_guest's_neighbours": [{"to": "4 Si", "distance_Å": 2.42, "stretching_constant_eV_per_Å2": 3.2}, {"to": "6 Si", "distance_Å": 2.73, "stretching_constant_eV_per_Å2": 0.7}], "principal_stiffnesses_against_moving_that_atom_alone_eV_per_Å2": {"Cu": [2.9, 2.9, 2.9]}}, "HSE06": {"mean_conductivity_at_300_K_W_per_m_K": {"pure": 167, "1e17 per cm³": 166, "1e18 per cm³": 159, "1e19 per cm³": 137, "1e20 per cm³": 79.2, "1e21 per cm³": 27.1}, "defects_per_cm3_that_lower_it_by": {"a tenth": 3.3e+18, "half": 8.6e+19}, "with_1e20_defects_per_cm3": {"fall_at_300_K_percent": 53, "added_thermal_resistivity_at_300_K_m_K_per_kW": 6.7, "conductivity_at_300_K_with_part_of_the_scattering_W_per_m_K": {"the change of the bonds alone, as if the guest had no mass": 123}, "other_conductivities_W_per_m_K": {"at 200 K": {"pure": 302, "with_defects": 111}, "at 400 K": {"pure": 116, "with_defects": 63.2}, "at 600 K": {"pure": 70.9, "with_defects": 45.1}, "with boundaries that limit free paths to 20 nm, at 300 K": {"pure": 18.1, "with_defects": 14.7}, "with boundaries that limit free paths to 100 nm, at 300 K": {"pure": 46.6, "with_defects": 30.0}, "with boundaries that limit free paths to 1000 nm, at 300 K": {"pure": 97.0, "with_defects": 46.7}}, "below_which_half_of_the_heat_is_carried_by_relaxation_times_at_300_K": {"frequency_THz": {"pure": 3.0}, "free_path_nm": {"pure": 440}}, "mean_scattering_rates_of_phonons_at_300_K_per_ns": {"1 THz": {"by_the_defects": 0.3, "by_their_bonds_alone": 0.033, "in_the_pure_crystal": 0.88}, "1.5 THz": {"by_the_defects": 4.7, "by_their_bonds_alone": 0.18, "in_the_pure_crystal": 2.3}, "2 THz": {"by_the_defects": 450, "by_their_bonds_alone": 0.71, "in_the_pure_crystal": 5.0}, "3 THz": {"by_the_defects": 28, "by_their_bonds_alone": 16, "in_the_pure_crystal": 13}, "4 THz": {"by_the_defects": 57, "by_their_bonds_alone": 59, "in_the_pure_crystal": 39}, "6 THz": {"by_the_defects": 72, "by_their_bonds_alone": 19, "in_the_pure_crystal": 56}}}, "lowest_resonance": {"frequency_THz": 2.1}, "the_guest's_neighbours": [{"to": "4 Si", "distance_Å": 2.42, "stretching_constant_eV_per_Å2": 3.2}, {"to": "6 Si", "distance_Å": 2.73, "stretching_constant_eV_per_Å2": 0.8}], "principal_stiffnesses_against_moving_that_atom_alone_eV_per_Å2": {"Cu": [3.1, 3.1, 3.1]}}, "PBEsol": {"mean_conductivity_at_300_K_W_per_m_K": {"pure": 127, "1e17 per cm³": 126, "1e18 per cm³": 121, "1e19 per cm³": 104, "1e20 per cm³": 61.3, "1e21 per cm³": 22.2}, "defects_per_cm3_that_lower_it_by": {"a tenth": 3.3e+18, "half": 9e+19}, "with_1e20_defects_per_cm3": {"fall_at_300_K_percent": 52, "added_thermal_resistivity_at_300_K_m_K_per_kW": 8.5, "conductivity_at_300_K_with_part_of_the_scattering_W_per_m_K": {"the change of the bonds alone, as if the guest had no mass": 91.6}, "other_conductivities_W_per_m_K": {"at 200 K": {"pure": 231, "with_defects": 86.4}, "at 400 K": {"pure": 87.3, "with_defects": 48.4}, "at 600 K": {"pure": 52.9, "with_defects": 34.1}, "with boundaries that limit free paths to 20 nm, at 300 K": {"pure": 15.3, "with_defects": 12.5}, "with boundaries that limit free paths to 100 nm, at 300 K": {"pure": 36.2, "with_defects": 23.8}, "with boundaries that limit free paths to 1000 nm, at 300 K": {"pure": 73.1, "with_defects": 36.2}}, "below_which_half_of_the_heat_is_carried_by_relaxation_times_at_300_K": {"frequency_THz": {"pure": 2.6}, "free_path_nm": {"pure": 540}}, "mean_scattering_rates_of_phonons_at_300_K_per_ns": {"1 THz": {"by_the_defects": 0.49, "by_their_bonds_alone": 0.059, "in_the_pure_crystal": 1.1}, "1.5 THz": {"by_the_defects": 14, "by_their_bonds_alone": 0.36, "in_the_pure_crystal": 2.8}, "2 THz": {"by_the_defects": 370, "by_their_bonds_alone": 1.7, "in_the_pure_crystal": 6.3}, "3 THz": {"by_the_defects": 34, "by_their_bonds_alone": 120, "in_the_pure_crystal": 21}, "4 THz": {"by_the_defects": 52, "by_their_bonds_alone": 49, "in_the_pure_crystal": 66}, "6 THz": {"by_the_defects": 67, "by_their_bonds_alone": 31, "in_the_pure_crystal": 84}}}, "lowest_resonance": {"frequency_THz": 1.9}, "the_guest's_neighbours": [{"to": "4 Si", "distance_Å": 2.42, "stretching_constant_eV_per_Å2": 3.1}, {"to": "6 Si", "distance_Å": 2.73, "stretching_constant_eV_per_Å2": 0.7}], "principal_stiffnesses_against_moving_that_atom_alone_eV_per_Å2": {"Cu": [2.9, 2.9, 2.9]}}}, "agreement": "At 300 K, 1e20 of these defects per cm³ lower the mean conductivity by 52% in r²SCAN, 53% in HSE06 and 52% in PBEsol. So the methods roughly agree on the added resistivity, whose largest value is 1.27 times the smallest. The lowest resonance is at 1.9 THz in r²SCAN, 2.1 THz in HSE06 and 1.9 THz in PBEsol.", "structure": {"host": {"cell_in_Å": {"r²SCAN": {"a": 5.44}, "HSE06": {"a": 5.432}, "PBEsol": {"a": 5.436}}, "sites_in_r²SCAN": [["Si", "8a", 0.125, 0.125, 0.125]], "origin_choice": 2, "starting_structure": "a measured one from the Crystallography Open Database"}, "the_guest's_place_in_r²SCAN_as_fractions_of_the_cell": [0.875, 0.375, 0.875], "nearby_atoms_in_r²SCAN_in_Å_from_the_guest_with_x_along_a_and_y_in_the_plane_of_a_and_b": [["Cu", 0.0, 0.0, 0.0], ["Si", 1.4, -1.4, 1.4], ["Si", 1.4, 1.4, -1.4], ["Si", -1.4, -1.4, -1.4], ["Si", -1.4, 1.4, 1.4], ["Si", 2.73, 0.0, 0.0], ["Si", 0.0, 0.0, 2.73], ["Si", 0.0, -2.73, 0.0], ["Si", 0.0, 2.73, 0.0], ["Si", 0.0, 0.0, -2.73], ["Si", -2.73, 0.0, 0.0]]}, "notes": {"on all the methods": ["These values are for this defect alone, spread at random, with no clusters or precipitates. The higher concentrations may be far more than the crystal can dissolve.", "Scattering by the defect's spin, or by its hopping between equivalent distortions, is left out.", "Spin–orbit coupling is left out.", "In r²SCAN, the added resistivity at 1e20 per cm³ changes by 2.4% without the finest mesh of wavevectors, by relaxation times.", "The pure crystal's own force constants and scattering rates were calculated once beforehand, in 83 core-hours, which the runs below leave out."], "on r²SCAN": ["Its highest filled level lies only 0.23 eV below the lowest empty one of that spin. The force constants are sensitive to that gap, and phonons may also scatter by exciting the electrons, which is left out.", "Left free, it lost some of the symmetry of r²SCAN's structure in the small supercell, but gained only 2 meV by that. The single k-point lacks that symmetry too and is the likely cause, so it was relaxed again with the symmetry held, and that is the structure used."], "on PBEsol": ["Its highest filled level lies only 0.27 eV below the lowest empty one of that spin. The force constants are sensitive to that gap, and phonons may also scatter by exciting the electrons, which is left out."]}, "run_times": ["r²SCAN relaxation in VASP, 3 runs (65 to 217 atoms): 1,364 to 4,045 s each on 32 vCPUs (AMD EPYC, Intel Xeon).", "r²SCAN relaxation in VASP (65 atoms): 430 s on 16 vCPUs (AMD EPYC).", "r²SCAN force constants in VASP (65 atoms): 864 s on 16 vCPUs (AMD EPYC).", "the change in the force constants, and the supercell's stability, 4 runs: 1 to 2 s each on 4 vCPUs (AMD EPYC).", "r²SCAN force constants in VASP, 3 runs (217 atoms): 2,611 to 4,991 s each on 32 vCPUs (AMD EPYC).", "the T-matrix, and the Boltzmann equation in phono3py, 3 runs: 271 to 401 s each on 16 vCPUs (AMD EPYC, Intel Xeon).", "the scattering's phase shifts, for any resonances, 3 runs: 54 to 88 s each on 16 vCPUs (AMD EPYC, Intel Xeon).", "HSE06 relaxation in VASP (65 atoms): 1,045 s on 16 vCPUs (Intel Xeon).", "HSE06 single point, with the orbitals' phases, in VASP (65 atoms): 380 s on 16 vCPUs (Intel Xeon).", "HSE06 force constants in VASP, 3 runs (65 atoms): 1,022 to 1,635 s each on 16 vCPUs (AMD EPYC, Intel Xeon).", "PBEsol relaxation in VASP (65 atoms): 120 s on 16 vCPUs (AMD EPYC).", "PBEsol force constants in VASP (65 atoms): 372 s on 16 vCPUs (AMD EPYC)."]}